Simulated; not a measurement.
{"formula": "MnNiSb", "space_group": "F-43m", "property": "the elastic constants, and the bulk, shear and Young's moduli, in HSE06+D3", "method": {"name": "small strains in HSE06, starting from the crystal as relaxed in HSE06+D3", "program": "dft", "run_in": "HSE06+D3", "in_general": "The crystal is relaxed in HSE06, with D3 dispersion if its ground state is in HSE06+D3 or has layers, chains or molecules, and strained slightly along each independent direction, in its magnetic order. Each cell's atoms are relaxed on a coarse k-mesh, and r²SCAN's change of stress on a fine one corrects for that, except in magnetic, correlated or nearly gapless insulators. The moduli are Hill's means at 0 K. The DFT code relaxes the crystal and each strained cell's atoms, and gives the stresses. Our own scripts combine them and fit the constants."}, "caution": "Some of these results are doubtful; see the notes after them.", "structure": {"cell": {"a": 5.841}, "sites": [["Mn", "4a", 0, 0, 0], ["Ni", "4c", 0.25, 0.25, 0.25], ["Sb", "4b", 0.5, 0.5, 0.5]], "relaxed_in": "HSE06+D3", "starting_structure": "a measured one from the Crystallography Open Database"}, "values": {"bulk_modulus_in_HSE06+D3_in_GPa": 114, "shear_modulus_in_HSE06+D3_in_GPa": 55, "Young's_modulus_in_HSE06+D3_in_GPa": 142}, "notes_on_the_results": {"notes": ["The DFT code strained the relaxed crystal in HSE06+D3. Its largest moment is 4.08 μB. Its stresses are corrected for a coarse k-mesh by runs of r²SCAN+rVV10. r²SCAN has next to no gap there, so that correction is rough. HSE06 is poor for d metals. In a magnetic alloy or element, HSE06+D3 has several states of the d orbitals, and one of lower symmetry may lie below this one. In our tests in HSE06 one did in four of eight such metals, by 0.04 to 0.21 eV per atom.", "Elastic constants in GPa (atoms relaxed under strains of about 2%): C₁₁ = 185, C₁₂ = 78.6, C₄₄ = 55.9.", "A polycrystal, by Hill's mean: bulk modulus 114 GPa, shear modulus 54.8 GPa, Young's modulus 142 GPa, Poisson's ratio 0.29.", "With 729 k-points on the coarse mesh in place of 432, the bulk and shear moduli are 115 and 58.3 GPa, and single strains' stiffnesses move by up to 9%.", "Held at the hybrid's lattice and not its own, and with its atoms relaxed, r²SCAN+rVV10 gives a bulk modulus of 124 GPa and a shear modulus of 59.8 GPa."], "on_the_method": {"caveats": ["The DFT code strained the relaxed crystal in HSE06+D3. Its largest moment is 4.08 μB. Its stresses are corrected for a coarse k-mesh by runs of r²SCAN+rVV10.", "With 729 k-points on the coarse mesh in place of 432, the bulk and shear moduli are 115 and 58.3 GPa, and single strains' stiffnesses move by up to 9%.", "r²SCAN has next to no gap there, so that correction is rough. HSE06 is poor for d metals. In a magnetic alloy or element, HSE06+D3 has several states of the d orbitals, and one of lower symmetry may lie below this one. In our tests in HSE06 one did in four of eight such metals, by 0.04 to 0.21 eV per atom."]}}, "run_times": {"this_calculation": ["r²SCAN+rVV10 relaxation in a fixed cell for the elastic constants, 3 runs (3 atoms, 18×18×18 k-mesh, spin-polarised): from 12 s (1 step) to 2.3 min (3 steps) on 16 vCPUs, summing to 4.2 min.", "HSE06+D3 relaxation in a fixed cell for the elastic constants, 3 runs (3 atoms, 432 k-points, spin-polarised): from 75 s (1 step) to 4.0 min (3 steps) on 16 vCPUs, summing to 9.0 min.", "r²SCAN+rVV10 single point for the elastic constants, 6 runs (3 atoms, spin-polarised): from 8 s (432 k-points) to 68 s (18×18×18 k-mesh) on 4 vCPUs, summing to 4.1 min.", "r²SCAN+rVV10 single point for the elastic constants, 2 runs (3 atoms, 18×18×18 k-mesh, spin-polarised): 40 to 67 s each on 16 vCPUs.", "HSE06+D3 single point for the elastic constants, 2 runs (3 atoms, 9×9×9 k-mesh, spin-polarised): 1.8 to 4.4 min each on 16 vCPUs.", "Together these used 5.9 vCPU-hours."]}}